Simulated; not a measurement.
{"formula": "SrSnO2", "space_group": "Pmmn", "property": "band gap", "method": {"name": "HSE06, without phonons or spin–orbit coupling, but for the values that name the coupling", "program": "dft", "known_error": "In our tests on 31 oxides and halides of Zn, Cd, Ga, In, Ge, Sn or Sb, HSE06's gap was nearly always narrower than the measured one, by 0.55 eV on average."}, "notes": ["HSE06's band edges were sought on its k-mesh, at points where the ground state's bands lie at or near their edges, and where its own levels pointed to a narrower gap. So a place that symmetry doesn't fix is usually taken from those bands, and is only rough.", "The change that spin–orbit coupling makes to the gap is from HSE06 made self-consistent with it.", "Coordinates of k are in the reciprocal axes of the conventional cell."], "structure": {"origin_choice": 2, "cell": {"a": 3.695, "b": 6.104, "c": 7.275}, "sites": [["Sr", "2a", 0.25, 0.25, 0.1135], ["Sn", "2a", 0.25, 0.25, 0.6348], ["O", "4e", 0.25, 0.0142, 0.8195]], "relaxed_in": "r²SCAN+rVV10", "starting_structure": "a calculated one from the Alexandria database"}, "values": {"band_gap_eV": 1.79, "gap_type": "indirect", "valence_top_at": "near k = (0.43, 0.02, 0)", "conduction_bottom_at": "zone-boundary point k = (0.5, 0.5, 0.5)", "least_direct_gap_eV": 1.89, "least_direct_gap_at": "near k = (0.43, 0.02, 0)", "band_gap_with_spin_orbit_eV": 1.79, "least_direct_gap_with_spin_orbit_eV": 1.89}, "ground_state": {"method": "r²SCAN+rVV10", "program": "dft", "energy_above_hull_meV_per_atom": 187, "band_gap_eV": 1.33, "band_gap_with_spin_orbit_eV": 1.33, "magnetic_order": "none"}, "run_times": {"this_property": ["HSE06 single point with band energies, 2 runs (8 atoms): 9 s (45 k-points, bands at 2 k-points) and 25 s (108 k-points, bands at 9 k-points) on 16 vCPUs (AMD EPYC).", "HSE06+SOC single point with band energies (8 atoms, 45 k-points, bands at 2 k-points): 58 s on 16 vCPUs (AMD EPYC).", "Together these used 25 vCPU-minutes."]}}